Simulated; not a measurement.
{"formula": "TiPd", "space_group": "P4/mmm", "property": "magnetic ordering temperature, exchange couplings and magnons", "method": {"name": "r²SCAN linear response, with a classical Monte Carlo", "program": "The DFT code and UppASD 6.0.2"}, "notes": ["The spins are turned slightly, with all the electrons free to relax, and the energy is mapped on E = −Σ J e·e over pairs of unit vectors, so a positive J favours parallel spins.", "The model leaves out anisotropy, which can hold a collinear order against a small gain.", "The Curie–Weiss temperature is much rougher than an ordering temperature, and can have the wrong sign where couplings compete.", "A coupling's neighbours are the number of such pairs that an atom of its first site has, on average.", "The remaining notes are on the crystal's structure and ground state.", "r²SCAN can give a metal moments that are too large, or that the real one lacks, and can choose the wrong order."], "caution": "Some of these results are doubtful; see the notes after them.", "structure": {"cell": {"a": 2.832, "c": 3.85}, "sites": [["Ti", "1a", 0, 0, 0], ["Pd", "1d", 0.5, 0.5, 0.5]], "relaxed_in": "r²SCAN", "starting_structure": "a calculated one from the Alexandria database"}, "values": {"neel_temperature_K": 93, "mean_field_temperature_K": 272, "curie_weiss_temperature_K": 216, "model_keeps_the_order": false, "magnon_bandwidth_meV": null, "mean_spins_with_what_they_induce_μB": {"Ti": 0.8}, "chief_couplings": [{"pair": "Ti–Ti", "distance_Å": 2.83, "neighbours": 4, "spins": "parallel", "J_meV": 25.1}, {"pair": "Ti–Ti", "distance_Å": 3.85, "neighbours": 2, "spins": "opposed", "J_meV": -3.4}, {"pair": "Ti–Ti", "distance_Å": 4.0, "neighbours": 4, "spins": "parallel", "J_meV": -5.0}, {"pair": "Ti–Ti", "distance_Å": 4.78, "neighbours": 8, "spins": "opposed", "J_meV": 0.9}, {"pair": "Ti–Ti", "distance_Å": 5.55, "neighbours": 8, "spins": "opposed", "J_meV": -0.8}, {"pair": "Ti–Ti", "distance_Å": 5.66, "neighbours": 4, "spins": "parallel", "J_meV": -4.1}]}, "ground_state": {"method": "r²SCAN", "program": "dft", "energy_above_hull_meV_per_atom": 9, "magnetic_order": "antiferromagnetic"}, "notes_on_the_results": {"notes": ["In this calculation it is a metal.", "All of one atom's couplings add up to: Ti +69.7 meV. In such a sum each counts as positive where it favours this order. The model fades them out between 12 and 24 Å, and each sum is of the faded ones, though the chief couplings are given whole. In the model, parallel spins lie 6.9 meV per spin above this order, with the structure held.", "Cooled in UppASD, the model ends in a spiral or canted state, 0.26 meV per spin below this order. That gain is 0.7% of the cooled state's energy. In that state the Ti–Ti pairs at 2.83 Å that are parallel in this order have a mean cosine of +0.97, and the Ti–Ti pairs at 5.66 Å that are parallel in this order have a mean cosine of +0.87.", "In a classical Monte Carlo (UppASD) the cooled state orders at 93 K, against 272 K in mean field. That state isn't the collinear order that was calculated, but is nearly level with it and has no net moment either, so its temperatures are taken for the crystal's. Moments this small change their size as they turn, which the model leaves out, so the temperatures may be wrong by a factor of two or more. Couplings that oppose this order cancel 48% of those that favour it. The Monte Carlo's figure is sensitive to errors in that share.", "The response is on a k-mesh of 2,023 points, with a smearing of 0.1 eV.", "A metal's distant couplings converge slowly. In our test on 142 metals of up to 16 atoms, by the force theorem, a k-mesh 1.5 times as fine, with the couplings faded out by 36 Å, changed the mean-field temperature by a median 1%. It changed those stiffnesses and magnon speeds that we would give as values by a median 3%, and one in ten by over 14%, and it reversed the order's stability against small turns in 9 of the metals.", "The remaining notes are on the crystal's structure and ground state.", "Another structure of this formula, one built by analogy in space group P31m, lies 9 meV per atom below the crystal."]}, "run_times": {"this_property": ["r²SCAN single point (4 atoms, 256 k-points, spin-polarised, light settings): 6 s on 4 vCPUs (Intel Xeon).", "r²SCAN single point with exchange couplings (4 atoms, 2,023 k-points, spin-polarised): 7.2 min on 4 vCPUs (Intel Xeon).", "UppASD, classical Heisenberg Monte Carlo temperature scan with the model's ground state (2 spins and 1,888 couplings per cell, supercells of some thousands of spins): 13 min on 4 vCPUs (AMD EPYC).", "Together these used 80 vCPU-minutes."]}}